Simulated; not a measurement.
{"formula": "C16H6O8Pb2", "space_group": "C2/m", "property": "point defect", "of": {"defect": "O vacancy", "site": ["O", "8j", 0.1202, 0.1274, 0.3308]}, "method": {"name": "r²SCAN+rVV10 supercell at one k-point, searched from several starting structures in PBEsol, corrected for its size, and set against HSE06's band edges", "program": "VASP 6.6.1, with our DFT code for the band edges and the permittivity, and pydefect 0.10.1 for the correction", "known_error": "Seven anion vacancies' levels were 0.6 eV from measured ones on average; formation energies were 0.5 eV off for Schottky and Frenkel pairs, nearly all in halides, and a like calculation of neutral oxygen vacancies was 0.8 eV off."}, "notes": ["In such a compound of Pb, HSE06's gap may be too wide as well as too narrow, and the levels' depths err with it. The edges' error also passes into the formation energies of charged states, and of those with a shallow or localised carrier.", "The remaining notes are on the crystal's structure and ground state.", "The gap in r²SCAN+rVV10 is typically 20 to 30% too narrow, by our tests."], "caution": "Some of these results are doubtful; see the notes after them.", "structure": {"cell": {"a": 9.13, "b": 18.686, "c": 4.608, "beta": 117.89}, "sites": [["Pb", "4g", 0, 0.2254, 0], ["H", "4i", 0.113, 0, 0.396], ["H", "8j", 0.0911, 0.3847, 0.7246], ["C", "4i", 0.1986, 0, 0.6556], ["C", "4i", 0.4344, 0, 0.3263], ["C", "8j", 0.1305, 0.4361, 0.8449], ["C", "8j", 0.1889, 0.1323, 0.6407], ["C", "8j", 0.2466, 0.4358, 0.1757], ["O", "8j", 0.1202, 0.1274, 0.3308], ["O", "8j", 0.2047, 0.1908, 0.7917]], "relaxed_in": "r²SCAN+rVV10", "starting_structure": "a measured one from the Crystallography Open Database"}, "values": {"host_band_gap_eV": 3.25, "stable_charges": [2, 1, 0, -1], "transition_levels": [{"charges": "+2/+1", "above_valence_band_eV": 0.51, "below_conduction_band_eV": 2.75}, {"charges": "+1/0", "above_valence_band_eV": 1.21, "below_conduction_band_eV": 2.04}, {"charges": "0/-1", "above_valence_band_eV": 2.76, "below_conduction_band_eV": 0.5}], "formation_energy_with_fermi_level_at_valence_band_top_eV": {"+2": 0.5, "+1": 1.0, "0": 2.21, "-1": 4.97}, "formation_energy_with_fermi_level_in_mid_gap_eV": 2.21, "growth_for_these_energies": {"chemical_potentials_from_elements_at_0_K_eV": {"O": -2.38}, "in_equilibrium_with": ["the phases into which the crystal would decompose, in its place", "elemental C", "solid H₂O from the Materials Project", "solid PbCO₃ from the Materials Project", "solid Pb₃(CO₃)₂(OH)₂ from our own calculations"]}, "unpaired_electrons": {"+2": 0, "+1": 1, "0": 0, "-1": 1}, "capture_of_a_carrier": {"charge_before": 1, "captures": "electron", "zero_phonon_line_eV": 2.04, "relaxation_energy_eV": 1.63, "mean_phonon_energy_meV": 60, "huang_rhys_factor": null, "classical_barrier_to_nonradiative_capture_eV": 0.03, "emission_peak_if_radiative_eV": null, "emission_width_at_300_K_eV": null}}, "ground_state": {"method": "r²SCAN+rVV10", "program": "our DFT code", "energy_above_hull_meV_per_atom": 172, "magnetic_order": "none"}, "notes_on_the_results": {"notes": ["Charges from +2 to −2 were calculated, in a supercell of 96 atoms whose images lie 9.5 Å apart. There, at one mean-value k-point, away from Γ, VASP relaxed ten defect structures with PBEsol, and then, with r²SCAN+rVV10, the best at each charge that the defect held. A relaxation stops, often at its first step in the second functional, once it is predicted to gain under 4 meV more in the first or 8 meV in the second, and that gain is counted. One that runs out of steps may have up to 50 meV left. The size correction (after Kumagai and Oba) uses a static permittivity of 5.8 to 9.5 by axis. Of two sites it is on the one that is lowest at a charge of 0, by 0.10 eV in PBEsol. Its other charges were started only there, and on another site its levels may differ.", "Aligned by the mean electrostatic potential, HSE06's valence-band top lies 0.25 eV below r²SCAN+rVV10's, and its conduction-band bottom 0.36 eV above r²SCAN+rVV10's, whose gap is 2.64 eV with the supercell's settings. These values leave out spin–orbit coupling, which hardly changes the ground state's gap. Unless it is said below, a deep level stays put while those edges move, so its depth changes by that edge's shift.", "At a charge of 0, its nearest C (at first 1.27 Å away) moves about 0.1 Å inwards. At a charge of −1, with one unpaired electron and 50% of the atoms' spin on three C, its nearest C (at first 1.27 Å away) moves about 0.1 Å inwards. At a charge of +1, with one unpaired electron and 80% of the atoms' spin on one C and one O, its nearest C (at first 1.27 Å away) moves by under 0.05 Å on average. At a charge of +2, its nearest C (at first 1.27 Å away) moves about 0.25 Å outwards.", "By these energies the crystal can't form from H₂ and O₂ at 1000 K and 1 bar (−0.71 eV for H and −1.10 eV for O), so, of the growths that its competing phases allow, the one that needs the least of those gases is taken, whether or not it is the best. These energies put the crystal 172 meV per atom above its competing phases of other formulas, so it is taken as level with them, which narrows the chemical potentials' range or fixes them.", "At a charge of +1 the defect can capture an electron from the conduction-band bottom, which frees 2.04 eV. The atoms then move, by 9.6 amu^½ Å in mass-weighted distance, and give 1.63 eV to phonons, so the emission peaks at 0.41 eV. Of that relaxation, 0.21 eV is the correction for the cell's size, mostly for the ions' polarisation beyond it. The motion and its forces are only those within the cell. By the forces that set off that motion, the phonons' mean energy is 60 meV, and so the Huang–Rhys factor is 27. That makes the band 0.74 eV wide at half its height in the cold, and 0.81 eV at 300 K. The two states' parabolas cross 0.03 eV up, which is the classical barrier to capture without light. Any error in HSE06's gap passes into these energies. Stiff modes rule the phonons' mean energy, and far softer ones the atoms' motion, so that Huang–Rhys factor can't be trusted. By these energies so much of what the capture frees goes to phonons that it would hardly give light, so its peak and width are only for information. In our tests in GaN, this method's emission peaks were 0.15 to 0.9 eV too low.", "With the Fermi level at the valence-band top, the formation energy is 9.28 eV at a charge of −2. By these runs that charge is never stable, and in a larger cell the defect may not keep it.", "No growth is in equilibrium with so unstable a crystal. Its own atoms' chemical potentials are on average 0.17 eV higher than those that are used, and one element's may be many times that, which would shift the formation energies, but not the levels."]}, "run_times": {"this_property": ["Our DFT code, r²SCAN single point (32 atoms, 36 k-points): 16 s on 4 vCPUs (AMD EPYC).", "Our DFT code, r²SCAN single point (32 atoms, 120 k-points): 10 s on 16 vCPUs (AMD EPYC).", "Our DFT code, r²SCAN single point with band energies, 3 runs (32 atoms, 36 k-points): from 9 s (bands at 33 k-points) to 14 s (bands at 99 k-points) on 16 vCPUs (AMD EPYC), summing to 32 s.", "Our DFT code, HSE06 single point with band energies (32 atoms, 36 k-points, bands at 1 k-point): 2.1 min on 16 vCPUs (AMD EPYC).", "Our DFT code, r²SCAN single point with band energies (32 atoms, 63 k-points, bands at 4 k-points): 6 s on 16 vCPUs (AMD EPYC).", "Our DFT code, r²SCAN DFPT Γ-point phonons, permittivity and Born charges with their ground state (32 atoms, 54 k-points, further k-points of its own for the field's response): 73 s on 16 vCPUs (AMD EPYC).", "pydefect, finite-size charge corrections, 13 runs: 2 to 4 s each on 4 vCPUs, summing to 34 s.", "Its runs, timed or not, include those on the perfect crystal, and any on an element, but not those behind its hull of competing phases."]}}